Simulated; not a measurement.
{"formula": "Ge4Se3S", "space_group": "P-1", "property": "electronic permittivity and Born charges", "method": {"name": "HSE06 perturbation theory, with the ions held, on the structure from r²SCAN+rVV10", "program": "dft", "known_error": "In our tests of HSE06 on 19 crystals without moments, the electronic permittivity was typically 2% from the measured one, and at worst 35% too low."}, "notes": ["The structure's stability wasn't tested in HSE06.", "The remaining notes are on the crystal's structure and ground state.", "The gap in r²SCAN+rVV10 is typically 20 to 30% too narrow, by our tests."], "caution": "Some of these results are doubtful; see the notes after them.", "structure": {"cell": {"a": 5.877, "b": 5.877, "c": 11.481, "alpha": 101.78, "beta": 102.24, "gamma": 100.62}, "sites": [["Ge", "2i", 0.1279, 0.2457, 0.1247], ["Ge", "2i", 0.2415, 0.6162, 0.6207], ["Ge", "2i", 0.244, 0.8698, 0.3799], ["Ge", "2i", 0.3624, 0.255, 0.8678], ["Se", "2i", 0.2074, 0.6968, 0.1511], ["Se", "2i", 0.2975, 0.8065, 0.8499], ["Se", "2i", 0.3034, 0.2988, 0.3547], ["S", "2i", 0.1889, 0.2113, 0.6501]], "relaxed_in": "r²SCAN+rVV10", "starting_structure": "an ordered model of a disordered alloy, made by putting other elements into a structure from the Materials Project or the Crystallography Open Database and relaxing it with the learned potential PET-OMat"}, "values": {"electronic_permittivity": null, "refractive_index": null, "principal_refractive_indices": null, "birefringence": null, "reflectance_below_the_gap": null, "electronic_polarisability_Å3_per_formula_unit": null, "electronic_permittivity_tensor": null, "born_charges_e": null}, "ground_state": {"method": "r²SCAN+rVV10", "program": "dft", "energy_above_hull_meV_per_atom": 31, "magnetic_order": "none"}, "notes_on_the_results": {"notes": ["The numbers that follow are only as calculated, and are too unsure to count as results. The response to a field didn't converge with the k-points of our usual mesh, and no finer one was run.", "Electronic permittivity ε∞, with the ions held: principal values of 10.49, 10.90 and 11.75, with a mean of 11.05. Well below the gap and above the vibrations, the mean gives a refractive index of 3.324, and the birefringence is 0.189. Light that passes straight through the layers has indices of 3.302 and 3.426, which differ by 0.124.", "Born charges in e, as means over directions, with their range over an element's sites: Ge +2.65 to +2.82, Se −2.80 to −2.68, S −2.76.", "Where the gap without exact exchange is narrow or closed, as it is here, HSE06's electronic permittivity can be far off."]}, "run_times": {"this_property": ["HSE06 single point (16 atoms, 24 k-points): 27 s on 16 vCPUs (AMD EPYC).", "HSE06 DFPT permittivity and Born charges with their ground state (16 atoms, 24 k-points): 22 min on 32 vCPUs (AMD EPYC).", "Together these used 12 vCPU-hours."]}}